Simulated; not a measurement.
{"property": "binding energies and charge levels of a defect pair", "host": "zinc-blende GaP", "formula": "GaP", "space_group": "F-43m", "defect": "Cd on a site of Ga next to Te on a site of P", "symbol": "Cd_Ga–Te_P", "method": "The defects' values and the gaps are calculated by DFT, and not measured. The main ones are the hybrid HSE06's, with r²SCAN's beside them where those were obtained. The program is the DFT code, a plane-wave PAW code, at 420 eV, with one mean-value k-point in each supercell. In every functional the cell is held at r²SCAN's lattice, and the host's sites and the distances between them are r²SCAN's. At each charge r²SCAN relaxed many starts in the small cell (sites, bonds made or broken, spins and random moves), and the best of those in the main cell. HSE06 then relaxed the best few at the charges that might be stable, with further starts where a carrier might settle on one atom. In the main cell the lowest states' energies add r²SCAN's change from that k-point to a 2×2×2 mesh. Charged cells have Kumagai and Oba's correction (Phys. Rev. B 89, 195205), by our own code, with the static permittivity. Band edges are the perfect crystal's in the same functional, a hybrid's from a coarse mesh plus r²SCAN's change to a fine one, and they aren't shifted to the measured gap. As a check of the size, r²SCAN's lowest structures were relaxed again in the large cell. There is no spin–orbit coupling, dispersion term or vibrational energy. Each run's spin is collinear and fixed. Open shells with no net spin were tried only on dangling bonds in a covalent crystal, or where some moments had turned over by themselves. Holes on separate anions were mostly tried only with parallel spins, so their net spin is undecided.", "known_error": "Against 60 measured levels of pairs, most of them in Si and none a deep one in an oxide, this method's HSE06 missed by 0.09 eV on average and by at most 0.42, so close levels or spins may be in the wrong order, and 14 of the 60 came out metastable or at or beyond a band's edge. Against 18 measured binding energies HSE06 missed by 0.21 eV on average and by at most 0.74, nearly always binding too strongly. Other functionals' values weren't checked against measurements. Levels in wide-gap oxides and nitrides are probably less sure, since they move with the share of exact exchange. The large cell moved about 95% of r²SCAN's levels and bindings by 0.09 eV or less, though it tends to move a layered host's further. Searching 61 defects again, with three times the random moves, found a lower state in HSE06 for 5 of them, by 0.2 to 0.5 eV, and at 7 of 183 stable charges.", "definitions": "The two parts are nearest neighbours of their kinds of site, and an interstitial lies beside its partner or on an atom beside it. A binding energy is the separate parts' energy less the pair's, so it's positive where they attract. At a fixed charge the parts share it in the cheapest way that their counted states allow, which may leave a hole (h⁺) or an electron (e⁻) to the crystal. At a given Fermi level each has its own stable charge, and electrons come and go at that level. A neutral defect is the lowest of its neutral state and its charged ones with their carriers given to the crystal, at the band's edge or self-trapped. Each charge has the lowest sites, shape and spin that were found for it, so a level may join states on unlike sites. Levels are thermodynamic. Stable charges, structures and unlabelled values are HSE06's. A level at or just beyond an edge is of a localised state, and may lie inside the real gap, above all where HSE06's is too narrow. Another functional's values are for the same charges, from its own valence band, and may lie outside its own gap. They're left out where no such state was obtained in it, or its lowest isn't counted. A state isn't counted if a carrier has over 30% of its weight spread on the far half of the atoms, so shallow, hydrogen-like levels are missing, and such a donor or acceptor shows as charged across the gap. Nor is one in which the host breaks down at an extreme charge, by joining its anions with more holes than the parts bring or by further atoms leaving their sites, though most that have a milder charge's shape do count, as do most pairs with v_O at +2. Such states weren't searched in full. A state's energy is its cell's less the perfect cell's, with its electrons exchanged at the valence band's top and no reservoir for its atoms. Its nearest atoms are in Å from its middle. An atom's moment is the spin in its share of the cell, which can be a neighbour's dangling bond's. A small v is a vacancy.", "notes_with_values_in_HSE06_unless_they_name_another_method": ["Some of these results are doubtful; see the notes after them."], "band_gap_eV": {"HSE06": 2.24, "r2SCAN": 1.84}, "binding_energies": {"at_fixed_charge": [{"reaction": "Cd_Ga(-1) + Te_P(+1) → Cd_Ga–Te_P(0)", "binding_eV": {"HSE06": 0.49, "r2SCAN": 0.48, "r2SCAN_in_the_large_cell": 0.48}}], "by_fermi_level_in_HSE06": [{"fermi_level": "the valence band's top", "reaction": "Cd_Ga(-1) + Te_P(+1) → Cd_Ga–Te_P(0)", "binding_eV": {"HSE06": 0.49}}, {"fermi_level": "mid-gap", "reaction": "Cd_Ga(-1) + Te_P(+1) → Cd_Ga–Te_P(0)", "binding_eV": {"HSE06": 0.49}}, {"fermi_level": "the conduction band's bottom", "reaction": "Cd_Ga(-1) + Te_P(+1) → Cd_Ga–Te_P(0)", "binding_eV": {"HSE06": 0.49}}], "between_neutral_defects_in_HSE06": {"binding_eV": {"HSE06": 2.73}, "with_their_carriers_in_the_crystal": ["Cd_Ga(-1)", "Te_P(+1)"]}, "further_apart_in_r2SCAN": {"charge": 0, "about": "Some pairings beyond nearest neighbours, on the nearest pair's kinds of site, each relaxed once at its spin, with no search. A negative energy means that it's bound more strongly.", "pairings": [{"sites_apart_Å": 4.52, "energy_above_the_nearest_pair_eV": {"r2SCAN": 0.18}}]}}, "stable_charges_in_HSE06": [0], "charge_transition_levels": [], "parts_alone": {"Cd_Ga": {"stable_charges_in_HSE06": [-1], "charge_transition_levels": []}, "Te_P": {"stable_charges_in_HSE06": [1], "charge_transition_levels": [], "levels_at_or_just_beyond_an_edge_in_HSE06": [{"transition": "(+1/-1)", "above_valence_band_eV": {"HSE06": 2.32, "r2SCAN": 2.0, "r2SCAN_in_the_large_cell": 1.99}, "below_conduction_band_in_HSE06_eV": -0.09}]}}, "states": [{"method": "HSE06, with r²SCAN's change to the finer mesh in its energy", "charge": 0, "stable_for_fermi_levels_eV": [0.0, 2.24], "net_spin_μB": 0, "structure": "One Te lies on a 4-fold site of P, with 3 Ga at 2.60 Å and 1 Cd at 2.77 Å. One Cd lies 0.33 Å from a 4-fold site of Ga, with 3 P at 2.46 Å and 1 Te at 2.77 Å. Those two atoms are 2.77 Å apart.", "energy_eV": {"HSE06": -10701.363}, "of_which_Kumagai_Oba_correction_eV": 0, "nearest_atoms": ["Te -0.80 -0.80 0.80", "Cd 0.80 0.80 -0.80", "P -0.86 2.08 -2.08", "P 2.08 2.08 0.86", "P 2.08 -0.86 -2.08", "Ga 0.75 -2.28 2.28", "Ga -2.28 -2.28 -0.75", "Ga -2.28 0.75 2.28"]}], "search": {"charges_tried": [-2, -1, 0, 1, 2], "r2SCAN_relaxations_in_the_small_cell": 182, "r2SCAN_relaxations_in_the_main_cell": 9, "HSE06_relaxations": 1}, "host_crystal": {"lattice": "relaxed in r²SCAN", "primitive_cell_Å": ["2.7255 -2.7255 0.0000", "-2.7255 0.0000 -2.7255", "2.7255 2.7255 0.0000"], "atoms_Å": ["Ga 0.0000 0.0000 0.0000", "P 1.3628 -1.3628 -1.3627"], "static_permittivity_in_r2SCAN_xx_yy_zz": [11.4, 11.4, 11.4], "supercells": {"small": {"atoms": 64, "nearest_image_Å": 10.9}, "main": {"atoms": 216, "nearest_image_Å": 16.4, "matrix": [[-3, -6, -3], [-3, 0, 3], [-3, 0, -3]], "k_point": [0.23, -0.23, -0.25]}, "large": {"atoms": 512, "nearest_image_Å": 21.8}}}, "notes_on_the_results": {"notes_with_values_in_HSE06_unless_they_name_another_method": ["Te_P(-1) has more of the host's atoms off their sites than at +1, so its further carriers may be held by the rearranged host as much as by the defect."]}, "run_times": ["search of many r²SCAN relaxations, four at a time, in the small cell, 9 runs (64 atoms): 639 to 1,478 s each on 16 vCPUs (AMD EPYC).", "r²SCAN relaxation, in the main cell, 11 runs: 4 to 12 s each on one H100.", "HSE06 band edges, in the primitive cell (2 atoms): 6 s on 32 vCPUs (AMD EPYC).", "r²SCAN band edges, in the primitive cell, 2 runs (2 atoms): 5 to 24 s each on 32 vCPUs (AMD EPYC).", "HSE06 relaxation, in the main cell, 2 runs: 10 to 13 s each on one H100.", "r²SCAN single point, in the main cell on 2×2×2 k-points, 5 runs: 7 to 8 s each on one H100.", "r²SCAN single point, in the main cell: 4 s on one H100.", "r²SCAN relaxation, in the large cell, 2 runs: 11 to 15 s each on one H100."]}